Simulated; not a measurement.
{"formula": "BiV3O9", "space_group": "C222_1", "property": "Pockels effect", "method": {"name": "r²SCAN perturbation theory for χ⁽²⁾, the Raman tensors, the Born charges and the vibrations at Γ, in a clamped cell at 0 K and at low optical frequency", "program": "The DFT code, with our own scripts for combining those by Veithen, Gonze and Ghosez's formula", "known_error": "In our tests of χ⁽²⁾, from which the electrons' part follows, on 17 crystals with gaps over 1.5 eV in r²SCAN, a main entry was typically 15% from the one measured with infrared light and at worst 3 times it, in NaNO₂, and small entries were far rougher."}, "notes": ["The electrons' response keeps r²SCAN's own gap, which is about 2.9 eV on its k-mesh, though a mesh can miss the band edges. The electrons' part of r doesn't rest on the vibrations, and is given for its own best directions.", "The tests that give the known error had no compound of Bi.", "The values leave out spin–orbit coupling.", "The remaining notes are on the crystal's structure and ground state.", "With spin–orbit coupling a gap in r²SCAN is usually too narrow, so it needn't be nearer the real one than the gap without."], "structure": {"cell": {"a": 8.997, "b": 11.779, "c": 7.521}, "sites": [["Bi", "4a", 0.1235, 0, 0], ["V", "4a", 0.7429, 0, 0], ["V", "8c", 0.0279, 0.3239, 0.468], ["O", "4b", 0, 0.3719, 0.25], ["O", "8c", 0.0147, 0.186, 0.4767], ["O", "8c", 0.1265, 0.3884, 0.9262], ["O", "8c", 0.1513, 0.0259, 0.6783], ["O", "8c", 0.1939, 0.3729, 0.5366]], "relaxed_in": "r²SCAN", "starting_structure": "a calculated one from the Alexandria database"}, "values": {"largest_r_pm_per_V": null, "largest_n3r_pm_per_V": null, "largest_n3r_over_the_permittivity_along_the_field_pm_per_V": null, "largest_electrons_part_pm_per_V": 0.25, "refractive_indices_for_light_polarised": {"along a": 2.141, "along b": 2.109, "along c": 2.048}}, "ground_state": {"method": "r²SCAN", "program": "dft", "energy_above_hull_meV_per_atom": 45, "magnetic_order": "none"}, "notes_on_the_results": {"notes": ["No r is given. A vibration at Γ is imaginary, at 44i cm⁻¹, so in r²SCAN the crystal would distort, unless zero-point motion or heat holds it. The ions' response is given only at a minimum. That vibration's kinetic energy is 40% Bi, 38% O and 23% V. Moving the atoms along the vibration at 44i cm⁻¹ would lower the space group to P2_1.", "The remaining notes are on the crystal's structure and ground state.", "Without spin–orbit coupling, a wide gap in r²SCAN of an oxide of Bi is typically within about 10% of the measured edge of absorption."]}, "run_times": {"this_property": ["r²SCAN DFPT Raman tensors and χ⁽²⁾ with their ground state (26 atoms, 3×3×3 k-mesh, further k-points of its own for the field's response): 8 s on one H100 GPU.", "r²SCAN DFPT Γ-point phonons, permittivity and Born charges with their ground state (26 atoms, 36 k-points, further k-points of its own for the field's response): 4.7 min on 4 vCPUs (AMD EPYC).", "Together these used 19 vCPU-minutes and 8 s of an H100."]}}